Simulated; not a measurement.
{"formula": "La2NiFeO6", "space_group": "C2/m", "property": "magnetic ordering temperature, exchange couplings and magnons", "method": {"name": "r²SCAN linear response, with a classical Monte Carlo", "program": "The DFT code and UppASD 6.0.2"}, "notes": ["These values belong to the calculated collinear order, which may well not be the real one, and another order would have others.", "The spins are turned slightly, with all the electrons free to relax, and the energy is mapped on E = −Σ J e·e over pairs of unit vectors, so a positive J favours parallel spins.", "The response leaves out the U with which the crystal was relaxed.", "The model leaves out anisotropy, which can hold a collinear order against a small gain.", "The Curie–Weiss temperature is much rougher than an ordering temperature, and can have the wrong sign where couplings compete.", "A coupling's neighbours are the number of such pairs that an atom of its first site has, on average.", "An element's sites are numbered as they come in the structure.", "The remaining notes are on the crystal's structure and ground state.", "r²SCAN+U can choose the wrong magnetic order, or give one to a crystal that really has none."], "caution": "Some of these results are doubtful; see the notes after them.", "values": {"curie_temperature_K": null, "mean_field_temperature_K": null, "curie_weiss_temperature_K": 2.2, "model_keeps_the_order": false, "magnon_bandwidth_meV": null, "mean_spins_with_what_they_induce_μB": {"Ni": 1.59, "Fe": 4.41}, "chief_couplings": [{"pair": "Ni–Fe", "distance_Å": 3.89, "neighbours": 6, "J_meV": 18.9}, {"pair": "Ni–Fe", "distance_Å": 8.7, "neighbours": 16, "J_meV": {"from": 0.8, "to": 1.1}}, {"pair": "Ni–Ni", "distance_Å": 5.5, "neighbours": 8, "J_meV": -4.2}, {"pair": "Ni–Ni", "distance_Å": 7.77, "neighbours": 2, "J_meV": -9.4}, {"pair": "Ni–Ni", "distance_Å": 7.79, "neighbours": 4, "J_meV": -11.3}, {"pair": "Fe–Fe", "distance_Å": 7.77, "neighbours": 2, "J_meV": -10.6}, {"pair": "Fe–Fe", "distance_Å": 7.79, "neighbours": 4, "J_meV": -11.7}]}, "structure": {"cell": {"a": 9.552, "b": 5.466, "c": 5.551, "beta": 125.57}, "sites": [["La", "4i", 0.2505, 0, 0.7562], ["Ni", "2a", 0, 0, 0], ["Fe", "2d", 0, 0.5, 0.5], ["O", "4i", 0.2527, 0, 0.3258], ["O", "8j", 0.0398, 0.2517, 0.7868]], "relaxed_in": "r²SCAN+U (U = 2.4 eV on Ni and 2.5 eV on Fe)", "starting_structure": "a calculated one from the Alexandria database"}, "ground_state": {"method": "r²SCAN+U", "program": "dft", "energy_above_hull_meV_per_atom": 11, "magnetic_order": "ferromagnetic"}, "notes_on_the_results": {"notes": ["An oxide or a halide without a gap is often a false metal, whose couplings can be far from the real crystal's.", "In this calculation it is a metal. The moments on O1 (0.13 μB) and O2 (0.13 μB) count as induced, and not as spins. Induced moments are by Hirshfeld's partitioning.", "All of one atom's couplings add up to: Ni +28.7, Fe +50.8 meV. The model fades them out between 12 and 24 Å, and each sum is of the faded ones, though the chief couplings are given whole. Couplings that aren't listed change these sums markedly.", "Cooled in UppASD, the model ends in a spiral with a period of about 11 Å, 22 meV per spin below this order. That gain is 53.0% of the cooled state's energy. In that state the Ni–Fe pairs at 3.89 Å that are parallel in this order have a mean cosine of +0.26, and the Fe–Fe pairs at 7.79 Å that are parallel in this order have a mean cosine of −0.87.", "In a classical Monte Carlo (UppASD) the cooled state orders at 191 K, against 330 K in mean field. Since that state isn't the collinear order that was calculated, neither of its temperatures is given as a value. Couplings from small turns may not hold so far from the calculated order, so they suggest only that turning some spins would lower it.", "The response is on a k-mesh of 729 points, with a smearing of 0.1 eV.", "A metal's distant couplings converge slowly. In our test on 142 metals of up to 16 atoms, by the force theorem, a k-mesh 1.5 times as fine, with the couplings faded out by 36 Å, changed the mean-field temperature by a median 1%. It changed those stiffnesses and magnon speeds that we would give as values by a median 3%, and one in ten by over 14%, and it reversed the order's stability against small turns in 9 of the metals.", "The remaining notes are on the crystal's structure and ground state.", "The crystal comes out as a metal with its U, which suits insulators: a U favours moments, and an order of charges or orbitals that would open a gap can be missed."]}, "run_times": {"this_property": ["r²SCAN single point (10 atoms, 5×5×5 k-mesh, spin-polarised, light settings): 19 s on 4 vCPUs (AMD EPYC).", "r²SCAN single point with exchange couplings (10 atoms, 9×9×9 k-mesh, spin-polarised): 12 min on 8 vCPUs (Intel Xeon).", "UppASD, classical Heisenberg Monte Carlo temperature scan with the model's ground state (2 spins and 988 couplings per cell, supercells of some thousands of spins): 6.2 min on 2 vCPUs (AMD EPYC).", "Together these used 1.8 vCPU-hours."]}}